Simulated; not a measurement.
{"formula": "Sr2Pd2Pb", "space_group": "C2/c", "property": "Bader charges", "method": {"name": "r²SCAN, with Bader's analysis of the density", "program": "our DFT code", "known_error": "In our tests on over 100 crystals, our DFT code's and VASP's mean charges of an element differed by 0.01 e in the median, and by about 0.3 e at most, in perchlorates, where our DFT code's match a calculation with all the electrons."}, "notes": ["A Bader charge is not an oxidation state: in a salt it's usually smaller, and in an alloy it also counts how the atoms share the space.", "Our own script averages the atoms' charges, and gives any maximum of the density on a bond between two like atoms of a non-metal or metalloid to those atoms.", "Electrons between the atoms, as in an electride, count as an atom's unless the density has a maximum there.", "The values leave out spin–orbit coupling."], "values": {"mean_charges_e": {"Sr": 1.33, "Pd": -1.02, "Pb": -0.63}, "mean_basin_volumes_Å3": {"Sr": 20.3, "Pd": 28.1, "Pb": 34.3}}, "structure": {"cell": {"a": 10.544, "b": 5.991, "c": 8.557, "beta": 103.82}, "sites": [["Sr", "8f", 0.1481, 0.1484, 0.1476], ["Pd", "8f", 0.1365, 0.3628, 0.4953], ["Pb", "4e", 0, 0.6445, 0.25]], "relaxed_in": "r²SCAN", "starting_structure": "a calculated one from the Open Quantum Materials Database"}, "ground_state": {"method": "r²SCAN", "program": "our DFT code", "energy_above_hull_meV_per_atom": 18, "magnetic_order": "none"}, "run_times": {"this_property": ["Our DFT code, r²SCAN single point with Bader charges (10 atoms, 405 k-points): 13 s on 16 vCPUs (AMD EPYC)."]}}